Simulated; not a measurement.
{"formula": "BaCu2O2", "space_group": "I4_1/amd", "property": "point defect", "of": {"defect": "Cu on Ba's site"}, "method": {"name": "r²SCAN supercell at one k-point, searched from several starting structures in PBEsol, corrected for its size, and set against HSE06's band edges", "program": "VASP 6.6.1, with our DFT code for the band edges and the permittivity, and pydefect 0.10.1 for the correction", "known_error": "This sort of defect wasn't checked systematically, but donors' levels deeper than 0.1 eV were 0.4 eV from measured ones on average, and anion vacancies' 0.6 eV; formation energies were 0.5 eV off for Schottky and Frenkel pairs, nearly all in halides, and a like calculation of neutral oxygen vacancies was 0.8 eV off."}, "notes": ["Charges from +1 to −3 were calculated, in a supercell of 50 atoms whose images lie 10.0 Å apart. There, at one mean-value k-point, away from Γ, VASP relaxed 17 defect structures with PBEsol, and then, with r²SCAN, the best at each charge that the defect held. A relaxation stops, often at its first step in the second functional, once it is predicted to gain under 4 meV more in the first or 8 meV in the second, and that gain is counted. One that runs out of steps may have up to 50 meV left. The size correction (after Kumagai and Oba) uses a static permittivity of 11.0 to 16.5 by axis.", "O₂ is taken as no richer than at 1000 K and 1 bar, and all else is at 0 K.", "The remaining notes are on the crystal's structure and ground state.", "r²SCAN puts Cu's and Ag's filled d levels too high, so such a compound's gap is typically 0.8 to 1.5 eV too narrow, and can close."], "caution": "Some of these results are doubtful; see the notes after them.", "values": {"host_band_gap_eV": 2.58, "stable_charges": null, "transition_levels": [{"charges": "0/-1", "above_valence_band_eV": null, "below_conduction_band_eV": null}], "formation_energy_with_fermi_level_at_valence_band_top_eV": {"0": null, "-1": null, "-2": 4.89, "-3": 7.5}, "formation_energy_with_fermi_level_in_mid_gap_eV": null, "growth_for_these_energies": {"favours_the_defect": "most", "chemical_potentials_from_elements_at_0_K_eV": {"Cu": 0.0, "Ba": -4.39}, "in_equilibrium_with": ["elemental Cu", "solid CuO from the Materials Project"]}, "opposite_growth": {"chemical_potentials_from_elements_at_0_K_eV": {"Cu": 0.0, "Ba": -3.83}, "in_equilibrium_with": ["elemental Cu", "solid Ba₂CuO₃ from the Materials Project"], "adds_to_formation_energy_eV": 0.56}, "unpaired_electrons": {"0": 1, "-1": 0}}, "structure": {"origin_choice": 2, "cell": {"a": 5.729, "c": 10.033}, "sites": [["Ba", "4a", 0, 0.75, 0.125], ["Cu", "8d", 0, 0, 0.5], ["O", "8e", 0, 0.25, 0.1372]], "relaxed_in": "r²SCAN", "starting_structure": "a measured one from the Crystallography Open Database"}, "ground_state": {"method": "r²SCAN", "program": "our DFT code", "energy_above_hull_meV_per_atom": 0, "magnetic_order": "none"}, "notes_on_the_results": {"notes": ["Aligned by the mean electrostatic potential, HSE06's valence-band top lies 0.84 eV below r²SCAN's, and its conduction-band bottom 0.18 eV above r²SCAN's, whose gap is 1.56 eV with the supercell's settings. Unless it is said below, a deep level stays put while those edges move, so its depth changes by that edge's shift.", "It isn't clear whether one of its orbitals shifts with a band edge from r²SCAN to HSE06, which leaves its donor level and its acceptor level unsettled.", "At a charge of −1, it has 2 O at 1.89 Å, where Ba had 6 O at 2.63 to 2.87 Å, and lies 1.6 Å off the site. At a charge of 0, with one unpaired electron, it has 3 O at 1.96 to 2.08 Å, where Ba had 6 O at 2.63 to 2.87 Å, and lies 1.3 Å off the site.", "At a charge of −3 it or the atoms near it can rearrange, but the best such structure that was found misses being stable by 0.20 eV where it comes nearest: it has 5 Cu at 2.72 to 3.77 Å, 3 O at 2.83 to 3.29 Å and 4 Ba at 3.20 to 3.78 Å, where Ba had 6 O at 2.63 to 2.87 Å, 2 Cu at 3.44 Å and 1 Ba at 3.81 Å, and lies 0.7 Å off the site.", "At a charge of 0 the defect can capture an electron from the conduction-band bottom, which frees 1.77 eV. Its luminescence isn't settled, since its level (0/−1) turns on whether one of its orbitals moves with a band edge, which is in doubt, so these numbers are only for information. The atoms then move, by 10.5 amu^½ Å in mass-weighted distance, and give 0.43 eV to phonons, so the emission peaks at 1.33 eV. Of that relaxation, 0.19 eV is the correction for the cell's size, mostly for the ions' polarisation beyond it. The motion and its forces are only those within the cell. By the forces that set off that motion, the phonons' mean energy is 22 meV, and so the Huang–Rhys factor is 20. That makes the band 0.23 eV wide at half its height in the cold, and 0.36 eV at 300 K. The two states' parabolas cross 1.0 eV up, which is the classical barrier to capture without light. Any error in HSE06's gap passes into these energies.", "At a charge of +1 at least one starting structure didn't settle, or rearranged the whole cell, and is left out. Where Cu has a partly filled d or f shell, its levels are less sure, since r²SCAN misplaces such a shell.", "A separate search, for the crystal's doping limits, found this defect lower, with a formation energy at the valence-band top of 1.82 eV at a charge of −1. So which charges are stable isn't settled, nor is any level or energy that this undercuts.", "These numbers aren't settled, and are only for information. The charges that came out stable are 0 and −1. With the Fermi level at the valence-band top, the formation energy came out at 1.31 eV at a charge of 0 and 2.13 eV at −1. Counted from the valence-band top, the runs put the level (0/−1) at 0.82 eV. In mid-gap the formation energy came out at 0.84 eV.", "With the Fermi level at the valence-band top, the formation energy is 2.43 eV at a charge of +1. By these runs that charge is never stable, and in a larger cell the defect may not keep it.", "The size correction reaches 1.6 eV, so the energy at a charge of −3 is less sure. Places off the site weren't searched at a charge of −1, and so small an ion may lie lower at one. Only the nearest neighbours are listed, so longer bonds may be left out. HSE06 often makes so wide a gap too narrow, by a few tenths of an eV or, in the widest, by over 2 eV, so levels may lie further from one edge or both than is given, and one just inside the true gap may be missed. The edges' error also passes into the formation energies of charged states, and of those with a shallow or localised carrier."]}, "run_times": {"this_property": ["Our DFT code, r²SCAN single point (10 atoms, 75 k-points): 9 s on 4 vCPUs (Intel Xeon Platinum 8259CL).", "Our DFT code, HSE06 single point (10 atoms, 75 k-points): 19 s on 16 vCPUs (AMD EPYC).", "Our DFT code, r²SCAN single point with band energies (10 atoms, 5×5×5 k-mesh, bands at 4 k-points): 8 s on 4 vCPUs (AMD EPYC).", "Our DFT code, r²SCAN DFPT Γ-point phonons, permittivity and Born charges with their ground state (10 atoms, 5×5×5 k-mesh, 5×5×5 k-mesh for the density and further k-points of its own for the field's response): 31 s on 16 vCPUs (AMD EPYC).", "pydefect, finite-size charge corrections, 26 runs: 2 to 3 s each on 4 vCPUs (AMD EPYC), summing to 60 s.", "Its runs, timed or not, include those on the perfect crystal, and any on an element, but not those behind its hull of competing phases."]}}